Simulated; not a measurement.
{"material": "amorphous Ge₇Te₅₄S₃₉", "family": "infrared chalcogenide glasses", "design": {"base": "Te", "second": "Ge", "second_percent": 7, "third": "S", "third_percent": 39, "fourth": null, "fourth_percent": 0}, "nominal_atomic_percent": {"Ge": 7.0, "S": 39.0, "Te": 54.0}, "method": "One cell of this glass, which learned potentials quenched from the melt and DFT then relaxed. One cell's values scatter about the glass's. The melts were cooled under a load, which was chosen to bring six trial glasses near their measured densities. So fast a quench leaves more disorder than a real glass has, and the composition may really crystallise or unmix. VASP then calculated the cells in r²SCAN+rVV10 at one k-point, without spin. A cell counts as relaxed if no force is over 0.15 eV/Å. A learned potential proposes how the ions follow a strain or a field, and directions in which it slides are pinned. That can leave one cell's modulus a fifth too high. The moduli are Voigt's averages, an upper bound. Neighbours are counted within 0.4 Å of the sum of their covalent radii but not across four-membered rings, and their means are over the atoms. The mean bond length averages each kind of bond's median. The formation energy is from the elements' crystals and molecules, whose runs had their own cutoff and k-meshes, with no correction. The electrons' responses are plain r²SCAN's. The spectrum is of independent electrons on a finer mesh, with the empty bands raised by HSE06's shift. Tauc's line is fitted where α is 100,000 to 400,000 per cm. The index is at 1550 nm, from that spectrum alone. The index leaves out the defects' absorption, below the Tauc gap or under 0.25 eV in r²SCAN. A nearly gapless cell's index can be a fifth from the others'.", "check_against_measurements": {"summary": "Against measurements on chalcogenide films and glasses, this method's mean error, and its root-mean-square error in a change, were: density 3% low and 4% (32 cases, and 1 with no value); Young's modulus 14% low and 20% (32 cases); index 7% high and 11% (18 cases); dielectric constant κ 4% high and 24% (8 cases, and 2 with no value); Tauc gap 22% low and 29% (27 cases). Over amorphous materials of all sorts, they were 1% high and 2% for 50 bond lengths, and 1% high and 13% for 53 coordination numbers. Between like materials the Tauc gap did no better than predicting no change. There were too few cases to judge dielectric constant κ. No formation energy or thermal conductivity was compared.", "properties": {"density": {"bar": "met", "least_change_taken_as_resolved": "10%"}, "Young's modulus": {"bar": "missed, with an error in a change of 20%, against a bar of 13% and 44% for predicting no change", "least_change_taken_as_resolved": "22%"}, "refractive index": {"bar": "missed, with an error in a change of 11%, against a bar of 3.5% and 22% for predicting no change", "least_change_taken_as_resolved": "13%"}, "mean bond length": {"bar": "missed, with an error in a change of 2.7% among films, against a bar of 2% and 22% for predicting no change", "least_change_taken_as_resolved": "4%"}, "mean coordination number": {"bar": "missed, with an error in a change of 13% (15% among films), against a bar of 10% and 69% for predicting no change", "least_change_taken_as_resolved": "17%"}}, "failed": {"Tauc gap, between like materials": "an error in a change of 29%, against a bar of 9% and 24% for predicting no change"}}, "atoms_in_the_cell": {"Ge": 7, "S": 39, "Te": 54}, "density_g_per_cm3": 4.508, "youngs_modulus_gpa": 17.259, "mean_coordination": 2.24, "mean_bond_length_angstrom": 2.531, "formation_energy_ev_per_atom": 0.057, "bulk_modulus_gpa": 14.734, "shear_modulus_gpa": 6.614, "failures": [], "structure_from_the_learned_potential": {"cubic_cell_side_angstrom": 14.538, "positions_angstrom": {"Ge": [[13.131, 6.564, 0.317], [13.442, 11.069, 6.419], [2.107, 4.939, 8.856], [13.047, 11.272, 9.91], [13.197, 14.224, 7.899], [8.091, 5.048, 4.675], [3.67, 7.365, 8.149]], "S": [[10.178, 9.165, 13.973], [2.48, 7.999, 6.38], [6.389, 2.379, 0.264], [9.415, 3.202, 4.325], [1.571, 3.426, 10.272], [12.597, 8.121, 1.783], [0.851, 6.27, 0.461], [1.01, 10.633, 7.053], [12.767, 7.221, 12.75], [12.178, 4.613, 0.746], [10.125, 2.721, 6.164], [6.103, 13.545, 6.555], [5.257, 8.757, 8.601], [13.034, 13.213, 5.915], [7.037, 4.917, 6.595], [4.458, 7.053, 13.603], [0.756, 5.032, 6.974], [0.429, 11.533, 0.53], [14.435, 9.587, 10.33], [2.8, 13.101, 2.838], [13.898, 5.736, 11.908], [14.345, 1.549, 7.708], [1.989, 7.038, 9.671], [11.217, 0.505, 8.658], [8.533, 14.363, 11.258], [9.925, 11.583, 4.927], [3.082, 12.951, 9.376], [1.959, 4.42, 5.478], [12.86, 9.749, 4.766], [5.237, 11.342, 11.786], [11.377, 11.424, 11.381], [12.018, 10.544, 8.068], [1.31, 12.861, 4.171], [4.162, 5.164, 7.977], [6.986, 5.653, 1.528], [6.412, 4.685, 3.218], [9.056, 6.991, 4.396], [14.179, 13.164, 9.627], [0.847, 7.102, 3.651]], "Te": [[9.309, 5.181, 7.75], [8.384, 5.864, 12.806], [0.235, 1.593, 3.835], [8.811, 11.906, 8.917], [4.52, 10.291, 4.378], [9.177, 14.266, 7.578], [1.151, 9.458, 13.932], [13.47, 14.126, 2.257], [6.902, 8.464, 1.54], [3.212, 4.153, 2.448], [6.653, 2.364, 8.629], [12.762, 1.673, 11.321], [3.223, 1.053, 2.949], [9.696, 5.108, 0.966], [3.384, 9.559, 1.881], [0.955, 9.505, 3.295], [4.881, 3.815, 11.364], [2.163, 12.723, 6.593], [14.353, 2.488, 13.538], [7.05, 11.381, 1.264], [12.535, 11.531, 0.577], [8.0, 8.75, 12.823], [0.51, 3.783, 2.089], [11.874, 13.23, 12.981], [12.147, 5.691, 8.743], [1.799, 10.557, 11.481], [11.481, 1.027, 0.919], [10.047, 8.229, 1.7], [5.143, 8.003, 11.35], [3.427, 0.763, 12.882], [1.657, 6.366, 12.659], [10.863, 7.757, 10.248], [6.35, 12.374, 3.819], [6.711, 5.767, 10.414], [10.887, 3.609, 11.571], [12.233, 5.754, 4.621], [5.405, 1.268, 6.331], [9.075, 2.781, 13.557], [2.739, 0.953, 9.774], [9.537, 13.503, 1.332], [6.414, 0.518, 10.781], [5.025, 4.592, 13.952], [8.614, 7.775, 8.694], [12.479, 7.681, 6.626], [3.036, 6.484, 4.517], [5.412, 12.267, 9.622], [2.341, 1.37, 6.973], [12.551, 3.578, 6.269], [8.273, 10.662, 6.384], [5.841, 0.526, 1.639], [9.297, 13.836, 4.114], [5.039, 13.229, 13.962], [6.788, 8.353, 4.36], [0.985, 0.111, 14.11]]}}, "structure_relaxed_by_dft": {"cubic_cell_side_angstrom": 14.714, "positions_angstrom": {"Ge": [[13.255, 6.598, 0.232], [13.831, 11.291, 6.421], [1.908, 4.802, 9.02], [13.34, 11.552, 9.921], [13.44, 14.47, 7.959], [7.906, 5.121, 4.677], [3.254, 7.36, 8.372]], "S": [[10.332, 9.239, 14.131], [2.294, 7.915, 6.412], [6.434, 2.566, 0.79], [8.959, 3.125, 4.397], [1.568, 3.355, 10.593], [12.775, 8.203, 1.679], [0.763, 6.169, 0.367], [1.23, 10.842, 7.134], [12.831, 7.167, 12.81], [12.305, 4.628, 0.705], [9.822, 2.937, 6.232], [6.443, 13.776, 6.919], [4.717, 8.833, 8.996], [13.505, 13.469, 5.971], [6.98, 5.147, 6.704], [4.564, 6.918, 13.977], [0.513, 4.993, 7.195], [0.354, 11.614, 0.692], [14.695, 9.874, 10.512], [2.975, 13.223, 2.715], [14.018, 5.698, 12.004], [14.493, 1.714, 7.768], [1.507, 6.935, 9.761], [11.448, 0.511, 8.616], [8.692, 0.144, 11.52], [10.438, 11.909, 4.874], [3.297, 13.143, 9.383], [1.596, 4.317, 5.668], [13.335, 10.148, 4.639], [5.204, 11.739, 12.117], [11.567, 11.927, 11.262], [12.406, 10.702, 8.061], [1.554, 12.702, 4.026], [3.97, 5.208, 8.2], [6.985, 5.701, 1.506], [6.175, 5.031, 3.227], [9.141, 6.897, 4.366], [14.546, 13.403, 9.612], [1.857, 6.975, 3.141]], "Te": [[9.225, 5.531, 7.8], [8.461, 5.866, 12.987], [0.276, 1.458, 3.932], [9.121, 11.887, 8.718], [4.69, 10.383, 4.285], [9.211, 14.405, 7.686], [1.159, 9.683, 14.158], [13.622, 14.215, 2.286], [7.054, 8.424, 1.534], [3.195, 3.97, 2.674], [6.878, 2.463, 8.708], [12.926, 1.576, 11.409], [3.344, 0.978, 3.277], [9.858, 4.965, 0.827], [3.513, 10.066, 1.738], [1.314, 9.372, 3.305], [4.974, 3.833, 11.491], [2.463, 12.737, 6.403], [14.51, 2.408, 13.657], [7.25, 11.505, 1.277], [12.653, 11.697, 0.529], [8.226, 8.73, 13.07], [0.502, 3.603, 2.144], [12.258, 13.431, 13.048], [12.142, 6.302, 8.81], [1.854, 10.813, 11.719], [11.712, 1.06, 1.028], [10.252, 8.241, 1.708], [4.761, 7.91, 11.494], [3.636, 0.917, 13.255], [1.526, 6.396, 12.7], [10.708, 8.157, 10.268], [6.658, 12.38, 3.806], [6.659, 6.024, 10.609], [11.053, 3.528, 11.736], [12.535, 5.718, 4.586], [5.504, 1.214, 6.635], [9.239, 2.725, 13.709], [2.719, 0.961, 10.032], [9.639, 13.917, 1.475], [6.566, 0.656, 10.942], [4.556, 4.523, 14.091], [8.367, 8.061, 8.786], [12.655, 7.86, 6.48], [3.17, 6.152, 5.004], [5.543, 12.571, 9.909], [2.209, 1.41, 7.336], [12.296, 3.484, 6.029], [8.823, 10.707, 6.165], [5.941, 0.564, 1.852], [9.522, 14.112, 4.284], [5.252, 13.51, 14.192], [6.981, 8.426, 4.317], [1.178, 0.21, 14.458]]}}, "run_times": ["melt and quench on a learned NEP in LAMMPS, and an anneal on PET-MAD-S 1.6, 6 runs (100 atoms): 937 to 1,115 s each on 4 vCPUs (AMD EPYC).", "r²SCAN+rVV10 relaxation in VASP, 6 runs (100 atoms): 1,280 to 3,743 s each on 16 vCPUs (AMD EPYC).", "a step, with no result, 4 runs: 142 to 12,160 s each on 16 vCPUs (AMD EPYC).", "r²SCAN+rVV10 elastic constants in VASP, with no result: 307 s on 16 vCPUs (AMD EPYC).", "HSE06 levels in VASP, 4 runs (100 atoms): 181 to 265 s each on 16 vCPUs (AMD EPYC, Intel Xeon).", "r²SCAN optical spectrum in VASP, 4 runs (100 atoms): 537 to 991 s each on 16 vCPUs (AMD EPYC, Intel Xeon).", "r²SCAN+rVV10 elastic constants in VASP, 5 runs (100 atoms): 1,088 to 2,326 s each on 16 vCPUs (AMD EPYC, Intel Xeon)."]}